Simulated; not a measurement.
{"formula": "Ta2NbRh", "space_group": "P4_2/mmc", "property": "Bader charges", "method": {"name": "r²SCAN, with Bader's analysis of the density", "program": "our DFT code", "known_error": "In our tests on over 100 crystals, our DFT code's and VASP's mean charges of an element differed by 0.01 e in the median, and by about 0.3 e at most, in perchlorates, where our DFT code's match a calculation with all the electrons."}, "notes": ["A Bader charge is not an oxidation state: in a salt it's usually smaller, and in an alloy it also counts how the atoms share the space.", "Our own script averages the atoms' charges, and gives any maximum of the density on a bond between two like atoms of a non-metal or metalloid to those atoms.", "Electrons between the atoms, as in an electride, count as an atom's unless the density has a maximum there.", "The values leave out spin–orbit coupling."], "structure": {"cell": {"a": 5.161, "c": 5.103}, "sites": [["Ta", "4j", 0.2492, 0, 0], ["Nb", "2f", 0.5, 0.5, 0.25], ["Rh", "2c", 0, 0.5, 0]], "relaxed_in": "r²SCAN", "starting_structure": "a calculated one from the Open Quantum Materials Database"}, "values": {"mean_charges_e": {"Ta": 0.58, "Nb": 0.67, "Rh": -1.82}, "mean_basin_volumes_Å3": {"Ta": 16.0, "Nb": 15.1, "Rh": 20.9}}, "ground_state": {"method": "r²SCAN", "program": "our DFT code", "energy_above_hull_meV_per_atom": 0, "magnetic_order": "none"}, "run_times": {"this_property": ["Our DFT code, r²SCAN single point with Bader charges (8 atoms, 640 k-points): 24 s on 4 vCPUs (AMD EPYC)."]}}